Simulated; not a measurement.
{"formula": "Ca3Y", "space_group": "P4/nmm", "property": "magnetic ground state among collinear orders", "method": {"name": "r²SCAN", "program": "dft", "known_error": "On metals with no moment on V to Ni or in an f shell in our tests, it told rightly whether a magnet has a net moment or is an antiferromagnet in 4 of 7, gave moments to 7 of 18 that have no magnetic order, and made weak magnets' moments several times too large. Its competing phases and elements may have used any of our builds. Put on one zero, their energies agreed within 0.13 meV per atom in nine of ten, but about one magnetic run in fifty ended in another state."}, "notes": ["The moments are spins alone, and a site's is that within a sphere whose radius is about 0.4 of its atom's shortest bond.", "r²SCAN can give a metal moments that are too large, or that the real one lacks, and can choose the wrong order."], "caution": "Some of these results are doubtful; see the notes after them.", "structure": {"origin_choice": 2, "cell": {"a": 3.877, "c": 21.485}, "sites": [["Ca", "2c", 0.25, 0.25, 0.0662], ["Ca", "2c", 0.25, 0.25, 0.33], ["Ca", "2c", 0.25, 0.25, 0.8018], ["Y", "2c", 0.25, 0.25, 0.5495]], "relaxed_in": "r²SCAN", "starting_structure": "a calculated one from the Alexandria database"}, "values": {"magnetic_order": "ferromagnetic", "kind_of_order_is_decided_in_this_method": false, "net_moment_μB_per_formula_unit": 0.51, "magnetisation_T": 0.037, "site_moments_μB": {"Y": 0.22}, "spin_polarisation_at_fermi_level_percent": -23, "list_of_orders": [{"order": "spins opposed in all of the Y–Y pairs at 19.48 Å", "energy_meV_per_magnetic_atom": -4.7}, {"order": "parallel spins", "energy_meV_per_magnetic_atom": 0}, {"order": "no moments", "energy_meV_per_magnetic_atom": 33}]}, "ground_state": {"method": "r²SCAN", "program": "dft", "energy_above_hull_meV_per_atom": 36}, "notes_on_the_results": {"notes": ["By their coarse meshes of k-points, the list's energies can be several meV off.", "The polarisation is averaged over about 0.1 eV, and is negative since it favours the minority spin.", "The magnetic order is undecided, since the lowest states are too close to rank with confidence. One of them has opposed spins and no net moment, and the values are for another.", "This is the lowest state found from eight collinear starts. The list's distances and energies, per Y, are from rougher runs with fewer k-points, on the structure relaxed from parallel spins. With the two compared states relaxed and with the full k-points, the best other state lies 1.3 meV per Y higher."]}}